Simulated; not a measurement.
{"formula": "Ce3Al", "space_group": "P6_3/mmc", "property": "sound speeds, the Debye temperature, and rough estimates of the thermal conductivity", "method": {"name": "Christoffel's equation for sound, starting from the crystal as relaxed in BLYP", "program": "dft", "run_in": "BLYP", "by_quantity": ["Debye temperature, longitudinal speed of sound, transverse speed of sound: BLYP, from the elastic constants"], "in_general": "The elastic constants, from strained cells in the ground state's own method, give the speeds and the Debye temperature. Cahill's model gives the conductivity of a glass, and Slack's formula a rough one for the crystal, with no scattering calculated and the anharmonicity guessed from Poisson's ratio. In our test on 51 measured crystals, with r²SCAN's elastic constants, Slack's was typically off by a factor of 2.6, either way. The ground state's own program gives the stresses. Our own scripts fit the elastic constants to them, and apply the published formulas."}, "values": {"longitudinal_sound_speed_of_a_polycrystal_in_km/s": 3.01, "shear_sound_speed_of_a_polycrystal_in_km/s": 1.59, "Debye_mean_of_the_sound_speeds_in_km/s": 1.76, "highest_sound_speed_in_any_direction_in_km/s": 3.24, "lowest_sound_speed_in_any_direction_in_km/s": 1.34, "acoustic_impedance_of_a_polycrystal_in_MRayl": 19.7, "Debye_temperature_from_the_elastic_constants_in_K": 172, "least_lattice_thermal_conductivity_at_300_K_by_Cahill's_model_in_W/(m_K)": 0.36, "lattice_thermal_conductivity_at_300_K_by_Slack's_formula_in_W/(m_K)": null}, "structure": {"cell": {"a": 6.928, "c": 5.446}, "sites": [["Ce", "6h", 0.8189, 0.6378, 0.25], ["Al", "2c", "1/3", "2/3", 0.25]], "relaxed_in": "BLYP", "starting_structure": "a measured one from the Crystallography Open Database"}, "notes_on_the_results": {"notes": ["Sound, from the elastic constants by the DFT code's BLYP: in a polycrystal 3.01 km/s lengthwise and 1.59 in shear, from a bulk modulus of 37.3 GPa, a shear modulus of 16.5 GPa and a density of 6.56 g/cm³. Its acoustic impedance is 19.7 MRayl.", "The three waves' speeds in km/s are 3.24, 1.75 and 1.34 along a; 3.01, 1.34 and 1.34 along c. Over all directions they range from 1.34 to 3.24.", "Debye temperature: 172 K, from a mean speed of 1.76 km/s, which is over the single crystal's directions and weights the slowest waves most.", "Cahill's model gives 0.36 W/(m K) at 300 K for the conductivity that its lattice would have as a glass, which is roughly the least that it could have.", "In BLYP it is a metal, whose electrons carry and scatter heat, so Slack's estimate is left out."]}, "run_times": {"this_calculation": ["BLYP relaxation in a fixed cell for the elastic constants, 5 runs (8 atoms, 1,300 k-points, spin-polarised): from 57 s (3 steps) to 14 min (6 steps) on 16 vCPUs, summing to 25 min."]}}